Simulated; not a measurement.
{"formula": "Rb2UTe4", "space_group": "I4/mmm", "property": "Bader charges", "method": {"name": "r²SCAN+rVV10, with Bader's analysis of the density", "program": "our DFT code", "known_error": "In our tests on over 100 crystals, our DFT code's and VASP's mean charges of an element differed by 0.01 e in the median, and by about 0.3 e at most, in perchlorates, where our DFT code's match a calculation with all the electrons."}, "notes": ["A Bader charge is not an oxidation state: in a salt it's usually smaller, and in an alloy it also counts how the atoms share the space.", "Our own script averages the atoms' charges, and gives any maximum of the density on a bond between two like atoms of a non-metal or metalloid to those atoms.", "Electrons between the atoms, as in an electride, count as an atom's unless the density has a maximum there.", "The values leave out spin–orbit coupling.", "The remaining notes are on the crystal's structure and ground state.", "A partly filled 5f shell has several states in r²SCAN, and a calculation can end in one that is up to 0.1 eV per atom above the lowest, with another gap and another ranking of the magnetic orders. In our tests, r²SCAN's volumes for metals with moments on uranium ran from 4% too small to 7% too large.", "DFT can miss strong correlation in the 5f bands of uranium, so the real states at the Fermi level may be quite different.", "r²SCAN+rVV10 can give a metal moments that are too large, or that the real one lacks, and can choose the wrong order."], "caution": "The crystal's structure or ground state is in some doubt; see the notes after the results.", "structure": {"cell": {"a": 5.842, "c": 18.131}, "sites": [["Rb", "4e", 0, 0, 0.3588], ["U", "2a", 0, 0, 0], ["Te", "4c", 0, 0.5, 0], ["Te", "4e", 0, 0, 0.1585]], "relaxed_in": "r²SCAN+rVV10", "starting_structure": "a calculated one from the Alexandria database"}, "values": {"mean_charges_e": {"Rb": 0.82, "U": 1.69, "Te": -0.84}, "mean_basin_volumes_Å3": {"Rb": 32.1, "U": 20.8, "Te": 53.6}}, "ground_state": {"method": "r²SCAN+rVV10", "program": "our DFT code", "energy_above_hull_meV_per_atom": 156, "magnetic_order": "antiferromagnetic", "kind_of_order_is_decided_in_this_method": false}, "notes_on_the_results": {"notes": ["The basins leave out 3% of the cell, where the density is under 0.001 electrons per bohr³.", "The remaining notes are on the crystal's structure and ground state.", "The ground state's moments on uranium are the spins alone, without the orbital moments that spin–orbit coupling brings. The real moments on uranium, and their order, may be quite different, and in many such metals they vanish.", "The magnetic order is undecided, since the lowest states are too close to rank with confidence.", "Spin–orbit coupling takes the ground state's density of states at the Fermi level from 0.24 to 0.50 per eV per atom. So large a change may come from a sharp peak, and is then unreliable."]}, "run_times": {"this_property": ["Our DFT code, r²SCAN+rVV10 single point with Bader charges (14 atoms, 144 k-points, spin-polarised): 67 s on 16 vCPUs (Intel Xeon)."]}}